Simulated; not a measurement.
{"formula": "C15H14Cl2", "space_group": "P-1", "property": "electric field gradients and quadrupole couplings", "method": {"name": "r²SCAN+rVV10", "program": "dft", "known_error": "In our tests on 74 crystals, 83 quadrupole couplings of various elements lay typically 10% from the measured ones, and within 25% four times in five, though small ones can be far off."}, "notes": ["The gradients are for atoms at rest. Vzz is the tensor's principal value of largest size. A coupling is the size of eQVzz/h, for the isotope's tabulated quadrupole moment Q (Stone, IAEA, INDC(NDS)-0833, 2021). A site's number counts its element's sites in the structure's order.", "Our tests had no ²H. Where water or a CH₃, NH₃ or NH₄ group turns, a measured coupling is an average, and can be far smaller.", "The remaining notes are on the crystal's structure and ground state.", "In a crystal of molecules, the gap in r²SCAN+rVV10 was typically 35 to 45% narrower than by G₀W₀ in our tests."], "caution": "Some of these results are doubtful; see the notes after them.", "structure": {"cell": {"a": 5.96, "b": 10.107, "c": 11.05, "alpha": 101.49, "beta": 97.78, "gamma": 101.66}, "sites": [["C", "2i", 0.0049, 0.2393, 0.2556], ["C", "2i", 0.0093, 0.7737, 0.5045], ["C", "2i", 0.1003, 0.2745, 0.4001], ["C", "2i", 0.1053, 0.8046, 0.4207], ["C", "2i", 0.1168, 0.8453, 0.2086], ["C", "2i", 0.1661, 0.4299, 0.3932], ["C", "2i", 0.1887, 0.4776, 0.1105], ["C", "2i", 0.2306, 0.8468, 0.3292], ["C", "2i", 0.2438, 0.8946, 0.1238], ["C", "2i", 0.2423, 0.3468, 0.2789], ["C", "2i", 0.343, 0.2625, 0.3663], ["C", "2i", 0.3476, 0.4096, 0.1818], ["C", "2i", 0.4011, 0.0572, 0.7252], ["C", "2i", 0.4742, 0.8931, 0.3599], ["C", "2i", 0.4845, 0.9455, 0.1573], ["H", "2i", 0.0018, 0.1345, 0.2045], ["H", "2i", 0.0208, 0.4775, 0.3734], ["H", "2i", 0.0704, 0.1946, 0.8173], ["H", "2i", 0.0305, 0.3995, 0.0621], ["H", "2i", 0.1515, 0.7259, 0.7731], ["H", "2i", 0.1533, 0.8939, 0.0315], ["H", "2i", 0.1424, 0.5595, 0.1758], ["H", "2i", 0.214, 0.0193, 0.6982], ["H", "2i", 0.2742, 0.5224, 0.042], ["H", "2i", 0.3052, 0.4965, 0.4674], ["H", "2i", 0.3562, 0.1587, 0.3212], ["H", "2i", 0.4169, 0.0129, 0.9077], ["H", "2i", 0.4361, 0.1086, 0.5486], ["H", "2i", 0.4944, 0.3178, 0.4386], ["Cl", "2i", 0.3863, 0.4622, 0.7409], ["Cl", "2i", 0.422, 0.275, 0.0702]], "relaxed_in": "r²SCAN+rVV10", "starting_structure": "a measured one from the Crystallography Open Database"}, "values": {"sites": {"C1": {"Vzz_1e21_V_per_m2": -1.31, "asymmetry": 0.28}, "C2": {"Vzz_1e21_V_per_m2": -2.22, "asymmetry": 0.09}, "C3": {"Vzz_1e21_V_per_m2": 0.99, "asymmetry": 0.07}, "C4": {"Vzz_1e21_V_per_m2": -2.14, "asymmetry": 0.04}, "C5": {"Vzz_1e21_V_per_m2": 2.82, "asymmetry": 0.2}, "C6": {"Vzz_1e21_V_per_m2": -1.35, "asymmetry": 0.3}, "C7": {"Vzz_1e21_V_per_m2": 1.41, "asymmetry": 0.11}, "C8": {"Vzz_1e21_V_per_m2": 2.06, "asymmetry": 0.94}, "C9": {"Vzz_1e21_V_per_m2": 2.86, "asymmetry": 0.19}, "C10": {"Vzz_1e21_V_per_m2": 1.02, "asymmetry": 0.1}, "C11": {"Vzz_1e21_V_per_m2": -1.37, "asymmetry": 0.39}, "C12": {"Vzz_1e21_V_per_m2": -4.61, "asymmetry": 0.67}, "C13": {"Vzz_1e21_V_per_m2": 3.11, "asymmetry": 0.07}, "C14": {"Vzz_1e21_V_per_m2": 2.96, "asymmetry": 0.22}, "C15": {"Vzz_1e21_V_per_m2": 2.89, "asymmetry": 0.19}, "H1": {"Vzz_1e21_V_per_m2": 2.76, "asymmetry": 0.04, "isotope": "2H", "quadrupole_coupling_size_MHz": 0.191, "highest_NQR_line_MHz": 0.145}, "H2": {"Vzz_1e21_V_per_m2": 2.75, "asymmetry": 0.03, "isotope": "2H", "quadrupole_coupling_size_MHz": 0.19, "highest_NQR_line_MHz": 0.144}, "H3": {"Vzz_1e21_V_per_m2": 2.84, "asymmetry": 0.06, "isotope": "2H", "quadrupole_coupling_size_MHz": 0.196, "highest_NQR_line_MHz": 0.15}, "H4": {"Vzz_1e21_V_per_m2": 2.77, "asymmetry": 0.05, "isotope": "2H", "quadrupole_coupling_size_MHz": 0.192, "highest_NQR_line_MHz": 0.146}, "H5": {"Vzz_1e21_V_per_m2": 2.74, "asymmetry": 0.04, "isotope": "2H", "quadrupole_coupling_size_MHz": 0.189, "highest_NQR_line_MHz": 0.144}, "H6": {"Vzz_1e21_V_per_m2": 2.88, "asymmetry": 0.06, "isotope": "2H", "quadrupole_coupling_size_MHz": 0.199, "highest_NQR_line_MHz": 0.153}, "H7": {"Vzz_1e21_V_per_m2": 2.76, "asymmetry": 0.04, "isotope": "2H", "quadrupole_coupling_size_MHz": 0.191, "highest_NQR_line_MHz": 0.145}, "H8": {"Vzz_1e21_V_per_m2": 2.9, "asymmetry": 0.06, "isotope": "2H", "quadrupole_coupling_size_MHz": 0.2, "highest_NQR_line_MHz": 0.153}, "H9": {"Vzz_1e21_V_per_m2": 2.77, "asymmetry": 0.05, "isotope": "2H", "quadrupole_coupling_size_MHz": 0.192, "highest_NQR_line_MHz": 0.146}, "H10": {"Vzz_1e21_V_per_m2": 2.84, "asymmetry": 0.04, "isotope": "2H", "quadrupole_coupling_size_MHz": 0.196, "highest_NQR_line_MHz": 0.149}, "H11": {"Vzz_1e21_V_per_m2": 2.74, "asymmetry": 0.04, "isotope": "2H", "quadrupole_coupling_size_MHz": 0.19, "highest_NQR_line_MHz": 0.144}, "H12": {"Vzz_1e21_V_per_m2": 2.92, "asymmetry": 0.07, "isotope": "2H", "quadrupole_coupling_size_MHz": 0.202, "highest_NQR_line_MHz": 0.155}, "H13": {"Vzz_1e21_V_per_m2": 2.89, "asymmetry": 0.06, "isotope": "2H", "quadrupole_coupling_size_MHz": 0.2, "highest_NQR_line_MHz": 0.153}, "H14": {"Vzz_1e21_V_per_m2": 2.81, "asymmetry": 0.04, "isotope": "2H", "quadrupole_coupling_size_MHz": 0.194, "highest_NQR_line_MHz": 0.147}, "Cl1": {"Vzz_1e21_V_per_m2": 35.7, "asymmetry": 0.04, "Vzz_axis": "towards a neighbouring C", "isotope": "35Cl", "quadrupole_coupling_size_MHz": 70.4, "highest_NQR_line_MHz": 35.2}, "Cl2": {"Vzz_1e21_V_per_m2": 34.9, "asymmetry": 0.06, "Vzz_axis": "towards a neighbouring C", "isotope": "35Cl", "quadrupole_coupling_size_MHz": 69.0, "highest_NQR_line_MHz": 34.5}}}, "ground_state": {"method": "r²SCAN+rVV10", "program": "dft", "energy_above_hull_meV_per_atom": 257, "magnetic_order": "none"}, "notes_on_the_results": {"notes": ["By Löwdin's projections, Cl1's p orbital along the axis of Vzz holds 1.28 electrons, and the two across it 1.95 each on average; Cl2's p orbital along the axis of Vzz holds 1.28 electrons, and the two across it 1.95 each on average. These counts move charge from anions to cations, so they compare only between sites with like neighbours, and to about 0.03 electron. In our tests such counts followed large changes of a gradient, but not always those of about 10%.", "Where the asymmetry is near 1, Vzz's sign and axis say little."]}, "run_times": {"this_property": ["r²SCAN+rVV10 single point with electric field gradients (62 atoms, 72 k-points): 24 s on 16 vCPUs (AMD EPYC).", "r²SCAN+rVV10 single point (62 atoms, 72 k-points): 43 s on 16 vCPUs (AMD EPYC).", "Together these used 18 vCPU-minutes."]}}